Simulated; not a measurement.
{"formula": "SrRhAtO6", "space_group": "P312", "property": "band gap", "method": {"name": "HSE06, without phonons or spin–orbit coupling, but for the values that name the coupling", "program": "dft", "known_error": "In our tests on 13 compounds of Ru, Rh or Os without moments, to which it gave under 2.3 eV, HSE06's gap was always wider than the measured one, by 0.35 eV on average."}, "notes": ["HSE06's band edges were sought on its k-mesh, at points where the ground state's bands lie at or near their edges, and where its own levels pointed to a narrower gap. So a place that symmetry doesn't fix is usually taken from those bands, and is only rough.", "The change that spin–orbit coupling makes to the gap is from HSE06 made self-consistent with it.", "Coordinates of k are in the reciprocal axes of the conventional cell.", "The remaining notes are on the crystal's structure and ground state.", "Nearly all the compounds of At from which the hull is built are copies of like elements' compounds, so a missing competing phase is likelier than usual.", "Spin–orbit coupling, left out unless a result names it, is strong in At. In our r²SCAN tests it raised four astatides' formation energies by 0.2 eV per At atom, lowered KAtF₄'s by as much, and narrowed the astatides' gaps by up to 0.9 eV."], "values": {"band_gap_eV": 1.47, "gap_type": "indirect", "valence_top_at": "M", "conduction_bottom_at": "Γ", "least_direct_gap_eV": 1.66, "least_direct_gap_at": "near k = (0.4, 0.2, 0.4)", "band_gap_with_spin_orbit_eV": 1.47, "least_direct_gap_with_spin_orbit_eV": 1.59}, "structure": {"cell": {"a": 5.357, "c": 5.374}, "sites": [["Sr", "1a", 0, 0, 0], ["Rh", "1d", "1/3", "2/3", 0.5], ["At", "1f", "2/3", "1/3", 0.5], ["O", "6l", 0.0114, 0.3722, 0.7054]], "relaxed_in": "r²SCAN", "starting_structure": "a guess, made by putting other elements into another crystal's structure, with its cell estimated from like compounds, by learned potentials and a fit to DFT's volumes"}, "ground_state": {"method": "r²SCAN", "program": "dft", "energy_above_hull_meV_per_atom": 16, "band_gap_eV": 0.65, "band_gap_with_spin_orbit_eV": 0.67, "magnetic_order": "none"}, "notes_on_the_results": {"notes": ["The coupling changes the ground state's gap by at most a third, and on average narrows its direct gaps by under a third of the least one, so the bands are taken not to be inverted by it."]}, "run_times": {"this_property": ["HSE06 single point with band energies (9 atoms, 5×5×5 k-mesh, bands at 5 k-points): 95 s on 16 vCPUs (Intel Xeon).", "HSE06+SOC single point with band energies (9 atoms, 5×5×5 k-mesh, bands at 3 k-points): 4.2 min on 16 vCPUs (AMD EPYC).", "Together these used 93 vCPU-minutes."]}}